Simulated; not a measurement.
{"formula": "TlAgSO4", "space_group": "P6_3", "property": "Bader charges", "method": {"name": "r²SCAN, with Bader's analysis of the density", "program": "our DFT code", "known_error": "In our tests on over 100 crystals, our DFT code's and VASP's mean charges of an element differed by 0.01 e in the median, and by about 0.3 e at most, in perchlorates, where our DFT code's match a calculation with all the electrons."}, "notes": ["A Bader charge is not an oxidation state: in a salt it's usually smaller, and in an alloy it also counts how the atoms share the space.", "Our own script averages the atoms' charges, and gives any maximum of the density on a bond between two like atoms of a non-metal or metalloid to those atoms.", "The values leave out spin–orbit coupling.", "The remaining notes are on the crystal's structure and ground state.", "r²SCAN puts Cu's and Ag's filled d levels too high, so such a compound's gap is typically 0.8 to 1.5 eV too narrow, and can close.", "With spin–orbit coupling a gap in r²SCAN is usually too narrow, so it needn't be nearer the real one than the gap without."], "values": {"mean_charges_e": {"Tl": 0.87, "Ag": 0.73, "S": 4.03, "O": -1.41}, "mean_basin_volumes_Å3": {"Tl": 30.2, "Ag": 22.0, "S": 3.6, "O": 15.5}}, "structure": {"cell": {"a": 5.496, "c": 9.137}, "sites": [["Tl", "2a", 0, 0, 0], ["Ag", "2b", "1/3", "2/3", 0.2276], ["S", "2b", "1/3", "2/3", 0.7982], ["O", "2b", "1/3", "2/3", 0.9596], ["O", "6c", 0.1098, 0.7213, 0.743]], "relaxed_in": "r²SCAN", "starting_structure": "a calculated one, made by putting other elements into a structure from the Materials Project or the Crystallography Open Database and relaxing it with the learned potential PET-OMat"}, "ground_state": {"method": "r²SCAN", "program": "our DFT code", "energy_above_hull_meV_per_atom": 19, "magnetic_order": "none"}, "run_times": {"this_property": ["Our DFT code, r²SCAN single point with Bader charges (14 atoms, 196 k-points): 36 s on 4 vCPUs (Intel Xeon)."]}}